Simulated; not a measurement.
{"formula": "OsSbS", "space_group": "P2_1/c", "property": "surface energy and band edges", "of": {"face": "(1 0 0)", "termination": "Sb, with Os at 0.85 Å beneath it as cut"}, "method": {"name": "r²SCAN on a slab, with HSE06 for the band edges that are marked so", "program": "dft", "known_error": "In our tests on ten faces, ionisation energies were on average 0.4 eV off in HSE06 and 0.8 in r²SCAN, and up to 1.1 and 1.7 too low (MgO), and seven faces' affinities 0.3 and 0.4 eV off on average, and up to 0.9 and 1.2; the surface energy is untested."}, "notes": ["The band edges are the crystal's own, and leave out the face's states in the gap.", "The cut breaks 10.4 Os–Sb (2.68 Å) bonds per nm², besides 10.4 Sb–S (3.37 Å) contacts, for the two new faces together.", "The slab is bare and stoichiometric. A learned potential (PET-OMat) chose its cut and starting positions, from which r²SCAN relaxed it, with its middle held. A reconstruction may have been missed.", "The values leave out spin–orbit coupling.", "The remaining notes are on the crystal's structure and ground state.", "The gap in r²SCAN is typically 20 to 30% too narrow, by our tests."], "values": {"surface_energy_J_per_m2": 1.35, "ionisation_energy_eV": 4.9, "electron_affinity_eV": 3.56, "ionisation_energy_hse06_eV": 5.2, "electron_affinity_hse06_eV": 3.29, "gap_at_face_eV": 0.11, "empty_surface_states_below_conduction_bottom_eV": 1.23, "tensile_surface_stress_averaged_over_directions_N_per_m": 1.2, "outer_atoms_move_out_from_slab_middle_A": {"Sb": 0.0}}, "structure": {"cell": {"a": 6.243, "b": 6.164, "c": 6.252, "beta": 111.48}, "sites": [["Os", "4e", 0.2044, 0.0132, 0.1978], ["Sb", "4e", 0.3509, 0.6296, 0.1277], ["S", "4e", 0.1466, 0.1323, 0.8197]], "relaxed_in": "r²SCAN", "starting_structure": "a calculated one from the Materials Project", "slab": {"atoms": 36, "thickness_A": 17.4, "surface_cell": {"a": 6.16, "b": 6.25, "gamma": 90.0}}}, "ground_state": {"method": "r²SCAN", "program": "dft", "energy_above_hull_meV_per_atom": 0, "magnetic_order": "none"}, "notes_on_the_results": {"notes": ["The band edges in HSE06 rest on its gap for the crystal, of 1.91 eV. In our tests on eight semiconductors of Ru or Ir, HSE06's gaps were 0.3 eV wider than measured on average, and r²SCAN's were the nearer in six.", "Another cut of this face gives 1.44 J/m²."]}, "run_times": {"this_property": ["The learned potential PET-OMat, first guess at the structure, which DFT may not use (12 atoms): 10 s on 4 vCPUs (AMD EPYC).", "The learned potential PET-OMat, screening and relaxations of candidate slabs, 4 runs (at most 128 atoms): from 36 s (1 face) to 2.9 min (14 faces) on 16 vCPUs, summing to 5.0 min.", "r²SCAN relaxation in a fixed cell, 10 runs (cell with vacuum): from 9 s (24 atoms, 9 k-points, 5 steps) to 52 s (36 atoms, 36 k-points, 4 steps) on 16 vCPUs (AMD EPYC), summing to 4.5 min.", "r²SCAN single point, 11 runs: from 12 s (24 atoms, 25 k-points, cell with vacuum) to 71 s (36 atoms, 81 k-points, cell with vacuum) on 16 vCPUs (AMD EPYC), summing to 4.8 min.", "r²SCAN single point, 5 runs: from 15 s (12 atoms, 150 k-points) to 23 s (24 atoms, 16 k-points, cell with vacuum) on 4 vCPUs (AMD EPYC), summing to 95 s.", "r²SCAN single point with band energies, 2 runs (36 atoms, 25 k-points, cell with vacuum): 34 s (bands at 16 k-points) and 49 s (bands at 20 k-points) on 16 vCPUs (AMD EPYC).", "r²SCAN single point with band energies, 2 runs (12 atoms, bands at 1 k-point): 9 s (36 k-points) and 10 s (72 k-points) on 4 vCPUs (AMD EPYC).", "HSE06 single point with band energies (12 atoms, 72 k-points, bands at 4 k-points): 29 s on 16 vCPUs (AMD EPYC).", "HSE06 single point, 4 runs (24 atoms, cell with vacuum): from 43 s (9 k-points) to 1.9 min (16 k-points) on 16 vCPUs (AMD EPYC), summing to 4.7 min.", "Together these used 5.7 vCPU-hours.", "These runs were for 4 cuts of its faces together."]}}